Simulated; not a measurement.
{"formula": "BaY2NiO5", "space_group": "Immm", "property": "altermagnetism and spin splitting", "method": {"name": "r²SCAN+U (U = 2.4 eV on Ni)", "program": "dft", "known_error": "Its classing of a given order agreed with a second analysis for all 137 antiferromagnets in our tests, so it is as sure as the calculated order and structure."}, "notes": ["The remaining notes are on the crystal's structure and ground state.", "A real form can lie above another if it is made at high pressure or temperature. DFT can also misrank two forms, as r²SCAN puts rutile above anatase, and hcp Co above bcc.", "In our tests on oxides of divalent Mn or Ni, the gap in r²SCAN with a U was mostly too narrow, by up to 1.8 eV.", "r²SCAN+U can choose the wrong magnetic order, or give one to a crystal that really has none."], "caution": "The crystal's structure or ground state is in some doubt; see the notes after the results.", "values": {"is_altermagnet": false, "largest_spin_moment_within_a_sphere_μB": 1.61}, "structure": {"cell": {"a": 3.772, "b": 5.761, "c": 11.347}, "sites": [["Ba", "2a", 0, 0, 0], ["Y", "4j", 0.5, 0, 0.297], ["Ni", "2c", 0.5, 0.5, 0], ["O", "2d", 0.5, 0, 0.5], ["O", "8l", 0, 0.2404, 0.3507]], "relaxed_in": "r²SCAN+U (U = 2.4 eV on Ni)", "starting_structure": "a measured one from the Crystallography Open Database"}, "ground_state": {"method": "r²SCAN+U", "program": "dft", "energy_above_hull_meV_per_atom": 9, "magnetic_order": "antiferromagnetic"}, "notes_on_the_results": {"notes": ["In the calculated order, spins are opposed in all of the Ni–Ni pairs at 3.77 Å. The real crystal's pattern can be another.", "It isn't an altermagnet, since a translation takes one spin's atoms to the other's, which makes the two spins' bands the same at every k-point. None of the orders that were searched is one.", "The remaining notes are on the crystal's structure and ground state.", "The crystal lies 9 meV per atom above another structure of this formula, one built by analogy with a form of BaY₂CoO₅, in space group Pnma."]}}